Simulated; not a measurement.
{"formula": "Ca6ZrS8", "space_group": "Fm-3m", "property": "Bader charges", "method": {"name": "r²SCAN, with Bader's analysis of the density", "program": "our DFT code", "known_error": "In our tests on over 100 crystals, our DFT code's and VASP's mean charges of an element differed by 0.01 e in the median, and by about 0.3 e at most, in perchlorates, where our DFT code's match a calculation with all the electrons."}, "notes": ["Sites are numbered by element in the order of the structure's list, and are given only where an element's atoms differ by 0.05 e or more.", "A Bader charge is not an oxidation state: in a salt it's usually smaller, and in an alloy it also counts how the atoms share the space.", "Our own script averages the atoms' charges, and gives any maximum of the density on a bond between two like atoms of a non-metal or metalloid to those atoms.", "The remaining notes are on the crystal's structure and ground state.", "The gap in r²SCAN is typically 20 to 30% too narrow, by our tests."], "structure": {"cell": {"a": 11.311}, "sites": [["Ca", "24d", 0, 0.25, 0.25], ["Zr", "4a", 0, 0, 0], ["S", "8c", 0.25, 0.25, 0.25], ["S", "24e", 0.2299, 0, 0]], "relaxed_in": "r²SCAN", "starting_structure": "a calculated one, made by putting other elements into a structure from the Materials Project or the Crystallography Open Database and relaxing it with the learned potential PET-OMat"}, "values": {"mean_charges_e": {"Ca": 1.52, "Zr": 2.24, "S": -1.42}, "charges_of_unlike_sites_e": {"S1": -1.51, "S2": -1.39}, "mean_basin_volumes_Å3": {"Ca": 13.3, "Zr": 12.5, "S": 33.3}}, "ground_state": {"method": "r²SCAN", "program": "our DFT code", "energy_above_hull_meV_per_atom": 0, "magnetic_order": "none"}, "run_times": {"this_property": ["Our DFT code, r²SCAN single point with Bader charges (15 atoms, 5×5×5 k-mesh): 11 s on 4 vCPUs (AMD EPYC)."]}}